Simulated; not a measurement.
{"conductor": "CoSi2 (fluorite)", "boundary": "Σ11 (113)[1-10] symmetric tilt boundary", "disorientation_deg": 50.5, "guest": "Ni in place of Si", "series": ["The resistance that guests add to the Σ11 (113)[1-10] symmetric tilt boundary of CoSi2 (fluorite)", "The resistance that Ni adds to conductors' grain boundaries"], "method": "Landauer transmission at zero bias between two semi-infinite perfect crystals, from plane-wave PAW DFT in our DFT code, in r²SCAN, PBEsol and LAK (the meta-GGA of Lebeda, Aschebrock and Kümmel), all on one structure. The junction's potential comes from a slab of 181 atoms, with about 15 Å or more of each crystal, k-points that span 38 Å or more, a Gaussian smearing of 0.1 eV and no search for lower electronic states. Each crystal's potential comes from a bulk run of its own. The plane waves fade out smoothly around 510 eV in r²SCAN, 390 eV in PBEsol and 570 eV in LAK. The conductance per area, G, is averaged over the electrons' energies at 300 K, with the atoms at rest, and is summed over 393 inequivalent k-points in r²SCAN, which the program refined. With G₁ and G₂ the perfect crystals' ballistic conductances, the specific resistance is 1/G − (1/G₁ + 1/G₂)/2, a formula that takes the arriving electrons' directions to be randomised. 1 fΩ m² is 10⁻¹⁵ Ω m². Those sizes and methods are of the cell with 2.13 guests per nm². The clean boundary has the same cutoffs, in its own repeat.", "structure_found_by": "The clean boundary is flat, ordered and at 0 K. 2,272 trials on interatomic potentials, ranked by the learned potential PET-MAD, proposed its forms, at the crystal's own composition. r²SCAN relaxed the best in a periodic bicrystal, whose boundaries are about 12 Å apart, and this is the lowest that ended soundly, or the simplest that ties with it. It was then set between two perfect crystals at r²SCAN's lattice, which were held at the offset of that bicrystal's grains, and r²SCAN relaxed the 18 Å between them again, in a slab with about 7 Å or more of each. At 1.07 guests per nm², a learned potential proposed the guest's sites, r²SCAN relaxed 9 of them, and the lowest sound one was taken. Each denser cell starts from that site in a smaller repeat, with no new search, so it needn't be the lowest form at its coverage, and whether it would form wasn't calculated. Every cell was relaxed as a bicrystal with guests at one of its two boundaries, whose grains could part and slide, and then between perfect crystals as the clean one was. The guests are an ordered array, and not a random one. The dilute guest had no moment over 0.1 μB, so no cell has spin.", "tests": "On 15 ordered grain boundaries in 11 conductors, 25 Å of each crystal in the slab changed the resistance by at most 0.5%. Relaxing a region about 10 Å thicker around each of those boundaries changed its resistance by at most 2%. As a second code, SIESTA with TBtrans repeated 200 of our smaller ordered boundaries in PBEsol, on the same structures and by the same formula. Of those, 95 had a guest, and 183 were drawn at random. It gave no result on 2 more. Our DFT code's whole resistance differed from SIESTA's by a median 1.3%, and by at most 20%. In seven null tests, in which the guest was the host's own atom in a shaken supercell, the resistance came within 1.5% of the clean boundary's, and our margin for a real change is twice that. Without the refined run, what the guests add in the main method moved by a median 0.2% of the clean boundary's resistance, and by at most 3%, in 51 cells of 19 cases. A null test at copper's coherent twin was then 3.6% off, so without that run the margin is 7% at a boundary that reflects under a tenth.", "lab_check": "We found no usable measurement of what a known amount of an impurity adds to a boundary's resistance. On elemental metals' clean boundaries this method missed its lab check, as in earlier studies, since real polycrystals resisted up to several times as much.", "the_dilute_site": {"about": "In r²SCAN, PBEsol and RPBE, on r²SCAN's structures, scaled to each method's lattice, at a fixed length and at 0 K. A negative energy favours the boundary over the guest's lowest such site in the bulk. In 20 tests, twice the area moved such an energy by about 0.04 eV on average (3 to 6% of the mean size), and by 0.2 eV at most. The lab check above isn't of these energies.", "sort": "in place of Si", "distance_from_the_boundary's_plane_A": 1.08, "segregation_energy_eV": {"r²SCAN": -1.45, "PBEsol": -1.42, "RPBE": -1.26}}, "by_coverage": [{"guests_per_nm2": 1.07, "guests'_spacing_along_their_rows_and_between_those_A": [8.4, 11.1], "doubts": ["Some of these results are doubtful; see the notes after them."], "results": {"r²SCAN": {"specific_resistance_fOhm_m2": 1.66, "conductance_per_fOhm_m2": 0.3444, "perfect_crystal's_ballistic_conductance_per_fOhm_m2": 0.802, "percent_of_channels_reflected": 57.0, "program's_estimate_of_the_k_sum's_error_in_the_conductance_percent": 0.5}, "PBEsol": {"specific_resistance_fOhm_m2": 1.59, "conductance_per_fOhm_m2": 0.3537, "perfect_crystal's_ballistic_conductance_per_fOhm_m2": 0.811, "percent_of_channels_reflected": 56.4, "program's_estimate_of_the_k_sum's_error_in_the_conductance_percent": 0.6}, "LAK": {"specific_resistance_fOhm_m2": 1.7, "conductance_per_fOhm_m2": 0.3379, "perfect_crystal's_ballistic_conductance_per_fOhm_m2": 0.794, "percent_of_channels_reflected": 57.5, "program's_estimate_of_the_k_sum's_error_in_the_conductance_percent": 0.5}}, "clean_boundary's_specific_resistance_fOhm_m2": {"r²SCAN": 1.99, "PBEsol": 1.87, "LAK": 2.06}, "added_resistance_fOhm_m2": {"r²SCAN": -0.33, "PBEsol": -0.28, "LAK": -0.36}, "added_as_percent_of_the_clean": {"r²SCAN": -17, "PBEsol": -15, "LAK": -18}, "agreement": "All 3 methods with a value have it lower the resistance, by 15% to 18%.", "in_r²SCAN": {"guest's_neighbours_within_1.25_times_its_shortest_bonds_A": {"Si": [2.15, 2.31, 2.36, 2.6, 2.63, 2.64], "Co": [2.35, 2.37, 2.53, 2.55]}, "widening_over_the_clean_boundary_A": -0.02, "grains'_slide_from_the_start_A": 0.04, "largest_change_in_a_distance_under_3.5_A_from_the_start_A": 0.02, "guest's_Bader_charge_e": "left out, as the program doubted its basins"}, "notes_on_the_results": {"doubts": ["In r²SCAN and PBEsol and LAK this cell or the clean one lacks the second, refined self-consistent run, so their difference is less sure."]}}, {"guests_per_nm2": 2.13, "guests'_spacing_along_their_rows_and_between_those_A": [6.5, 7.2], "doubts": ["Some of these results are doubtful; see the notes after them."], "results": {"r²SCAN": {"specific_resistance_fOhm_m2": 1.48, "conductance_per_fOhm_m2": 0.3663, "perfect_crystal's_ballistic_conductance_per_fOhm_m2": 0.802, "percent_of_channels_reflected": 54.3, "program's_estimate_of_the_k_sum's_error_in_the_conductance_percent": 0.5}, "PBEsol": {"specific_resistance_fOhm_m2": 1.45, "conductance_per_fOhm_m2": 0.372, "perfect_crystal's_ballistic_conductance_per_fOhm_m2": 0.81, "percent_of_channels_reflected": 54.1, "program's_estimate_of_the_k_sum's_error_in_the_conductance_percent": 0.5}, "LAK": {"specific_resistance_fOhm_m2": 1.5, "conductance_per_fOhm_m2": 0.3634, "perfect_crystal's_ballistic_conductance_per_fOhm_m2": 0.796, "percent_of_channels_reflected": 54.3, "program's_estimate_of_the_k_sum's_error_in_the_conductance_percent": 0.5}}, "clean_boundary's_specific_resistance_fOhm_m2": {"r²SCAN": 1.99, "PBEsol": 1.87, "LAK": 2.06}, "added_resistance_fOhm_m2": {"r²SCAN": -0.5, "PBEsol": -0.42, "LAK": -0.57}, "added_as_percent_of_the_clean": {"r²SCAN": -25, "PBEsol": -22, "LAK": -28}, "agreement": "All 3 methods with a value have it lower the resistance, by 22% to 28%.", "in_r²SCAN": {"guest's_neighbours_within_1.25_times_its_shortest_bonds_A": {"Si": [2.15, 2.32, 2.38, 2.57, 2.61, 2.65], "Co": [2.34, 2.37, 2.53, 2.55]}, "widening_over_the_clean_boundary_A": -0.04, "grains'_slide_from_the_start_A": 0.15, "largest_change_in_a_distance_under_3.5_A_from_the_start_A": 0.12, "guest's_Bader_charge_e": "left out, as the program doubted its basins"}, "notes_on_the_results": {"doubts": ["In r²SCAN and PBEsol and LAK this cell or the clean one lacks the second, refined self-consistent run, so their difference is less sure."]}}], "the_boundary": {"about": "In r²SCAN, for the clean boundary in the periodic bicrystal. A bond joins unlike atoms within 2.88 Å. An atom is disturbed if its neighbours lie, as a root mean square, over a tenth of the shortest bond from their places in either grain.", "lattice_constants_A": [5.316, 5.316, 5.316], "energy_J_m2": 1.024, "excess_volume_A3_per_A2": 0.06, "repeat's_area_A2": 46.9, "the_boundary's_plane_is": "no mirror or glide plane", "disturbed_atoms_per_nm2": 44.8, "net_bonds_missing_per_nm2": -2.1, "shortest_distances_A": {"bicrystal": {"Co–Co": 2.54, "Co–Si": 2.19, "Si–Si": 2.24}, "bulk": {"Co–Co": 3.76, "Co–Si": 2.3, "Si–Si": 2.66}}}, "structure_at_2.13_guests_per_nm2": {"guest's_place_among_the_atoms_between_counted_from_0": 32, "repeat_in_the_plane_A": [[7.5173, 0.0, 0.0], [1.8793, 6.233, 0.0]], "lower_crystal": {"fills_the_heights_below_A": 2.795, "vectors_A": [[-3.7587, 0.0, 0.0], [1.8793, -6.233, 0.0], [1.8793, -2.8332, 1.6027]], "atoms_A": [["Co", 5.64, 0.646, 0.391], ["Si", 5.64, 1.779, 2.395], ["Si", 5.64, 4.046, 6.401]]}, "atoms_between_A": [["Si", 7.52, 3.479, 3.204], ["Si", 3.761, 3.475, 3.202], ["Co", 3.762, 1.202, 3.587], ["Co", 7.518, 1.205, 3.588], ["Si", 1.881, 5.172, 4.007], ["Si", 5.643, 5.17, 4.009], ["Si", 1.881, 0.626, 4.767], ["Si", 5.641, 0.634, 4.779], ["Co", 7.525, 4.611, 5.23], ["Co", 3.758, 4.606, 5.223], ["Si", 3.764, 2.338, 5.583], ["Si", 7.517, 2.341, 5.581], ["Si", 5.641, 4.055, 6.428], ["Si", 1.883, 4.046, 6.443], ["Co", 1.876, 1.746, 6.75], ["Co", 5.646, 1.757, 6.771], ["Si", 3.75, 5.725, 7.229], ["Si", 7.535, 5.73, 7.243], ["Si", 3.763, 1.194, 7.949], ["Si", 7.518, 1.182, 7.97], ["Co", 5.632, 5.2, 8.484], ["Co", 1.9, 5.173, 8.525], ["Si", 1.885, 2.819, 8.725], ["Si", 5.638, 2.91, 8.727], ["Si", 3.854, 4.575, 9.705], ["Si", 7.435, 4.667, 9.709], ["Co", 7.489, 2.382, 9.943], ["Co", 3.793, 2.316, 9.945], ["Si", 0.101, 0.069, 10.547], ["Si", 5.561, 6.193, 10.602], ["Co", 1.877, 3.986, 10.751], ["Si", 5.648, 1.671, 10.909], ["Ni", 1.885, 1.473, 11.008], ["Co", 7.591, 5.584, 11.983], ["Si", 7.7, 3.134, 12.077], ["Si", 3.581, 3.072, 12.082], ["Co", 3.699, 5.42, 12.146], ["Si", 5.641, 1.404, 13.147], ["Si", 1.863, 1.295, 13.148], ["Si", 5.653, 5.89, 13.449], ["Si", 1.852, 5.953, 13.559], ["Co", 3.734, 1.981, 14.085], ["Co", 7.531, 2.063, 14.091], ["Si", 3.753, 4.3, 14.326], ["Si", 7.513, 4.341, 14.34], ["Si", 5.621, 2.609, 15.317], ["Si", 1.886, 2.603, 15.329], ["Co", 5.635, 4.876, 15.522], ["Co", 1.869, 4.88, 15.553], ["Si", 7.516, 0.901, 16.079], ["Si", 3.749, 0.886, 16.092], ["Si", 7.506, 5.431, 16.814], ["Si", 3.759, 5.43, 16.8], ["Co", 5.633, 1.462, 17.275], ["Co", 1.876, 1.458, 17.291], ["Si", 5.634, 3.761, 17.61], ["Si", 1.873, 3.757, 17.619], ["Si", 7.512, 2.046, 18.462], ["Si", 3.756, 2.047, 18.461], ["Co", 3.756, 4.315, 18.82], ["Co", 7.51, 4.315, 18.829], ["Si", 5.634, 0.34, 19.268], ["Si", 1.873, 0.337, 19.277], ["Si", 5.632, 4.88, 20.041], ["Si", 1.875, 4.879, 20.038], ["Co", 7.511, 0.912, 20.461], ["Co", 3.755, 0.913, 20.459], ["Si", 3.754, 3.185, 20.846], ["Si", 7.512, 3.184, 20.847]], "upper_crystal": {"fills_the_heights_above_A": 21.253, "vectors_A": [[3.7587, 0.0, 0.0], [-1.8793, 6.233, 0.0], [-1.8793, 2.8332, 1.6027]], "atoms_A": [["Co", 7.512, 5.453, 12.438], ["Si", 7.512, 4.32, 14.442], ["Si", 7.512, 2.053, 18.448]]}}, "run_times": ["r²SCAN relaxation between two leads, in our DFT code (121 atoms): 16 s on one H200.", "r²SCAN relaxation of a bicrystal and its third vector, in our DFT code, 2 runs (90 to 180 atoms): 51 to 158 s each on 32 vCPUs (AMD EPYC).", "r²SCAN relaxation of a bicrystal and its third vector, in our DFT code, 2 runs (90 to 180 atoms): 11 to 14 s each on one H200.", "r²SCAN relaxation between two leads, in our DFT code, 2 runs (121 to 242 atoms): 146 to 319 s each on 32 vCPUs (AMD EPYC, Intel Xeon).", "r²SCAN transmission in our DFT code, 2 runs (181 to 362 atoms): 125 to 371 s each on one H100.", "PBEsol transmission in our DFT code, 2 runs (181 to 362 atoms): 110 to 310 s each on one H100.", "LAK transmission in our DFT code, 2 runs (181 to 362 atoms): 134 to 416 s each on one H100.", "r²SCAN transmission in our DFT code (181 atoms): 1,387 s on 32 vCPUs (AMD EPYC).", "PBEsol transmission in our DFT code (181 atoms): 5,811 s on 32 vCPUs (Intel Xeon).", "LAK transmission in our DFT code (181 atoms): 3,809 s on 32 vCPUs (AMD EPYC)."]}